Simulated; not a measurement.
{"formula": "KNa6Au4", "space_group": "P-6m2", "property": "optical response and colour of a metal", "method": {"name": "r²SCAN", "program": "dft", "known_error": "In our tests on 21 metals, its reflectance near 633 nm missed the measured one by 4 percentage points in the median, but by 19 to 28 in copper, TiN and AuAl₂, and in an earlier test by 38 in VN."}, "notes": ["The spectrum is that of independent particles, without local fields or spin–orbit coupling. The free electrons' damping isn't calculated, but taken as 0.1 eV. The transitions between bands are smeared by 0.1 eV, and their lifetimes, which would smooth peaks and dips, are left out.", "A reflectance is a flat surface's at normal incidence, and the colour is that of its mirror reflection in daylight. They and ε are means over polarisations. The film is free-standing and has that mean ε, and the sunlight is AM1.5G. The sphere is far smaller than the wavelength, and a value for a range is a mean over photon energy. The dip is the lowest clear local minimum from 390 to 750 nm, and its place is only rough.", "r²SCAN puts the filled d bands of Au too high, so any transitions from them begin too low, in a true metal by some tenths of an eV.", "The lowest plasmon is taken as the first energy at which ε₁ rises through zero with an ε₂ under 2, or under 5 if that zero is sharp. The strongest peak of energy loss can lie far higher."], "values": {"unscreened_plasma_energy_of_free_electrons_eV": 3.13, "least_unscreened_plasma_energy_over_polarisations_eV": 3.01, "polarisation_of_plasmon_and_onset": "none, as they are those of the mean ε", "lowest_plasmon_eV": 7.38, "interband_onset_eV": null, "reflectance_percent": {"450 nm": 41, "550 nm": 38, "633 nm": 42, "650 nm": 50}, "permittivity_at_633_nm": {"ε1": -1.5, "ε2": 4.3}, "dip_in_reflectance": {"wavelength_nm": 600, "reflectance_percent": 30}, "interband_ε2": {"0.5 eV": 50, "0.75 eV": 23, "1 eV": 19, "1.25 eV": 18, "1.5 eV": 9.5, "2 eV": 4.4, "3 eV": 4.7, "5 eV": 2.8}, "plasmonic_quality_−ε1/ε2_at_633_nm": 0.35, "colour_CIELAB": {"L*": 67, "a*": 0, "b*": -5, "C*": 5}, "sunlight_absorbed_by_an_opaque_piece_percent": 46, "daylight_through_a_10_nm_film_percent": 52, "width_of_hyperbolic_range_eV": 0.0, "absorption_of_a_small_sphere_in_water_um2_per_um3": {"400 to 700 nm": 40, "700 to 1350 nm": 11}, "mean_interband_ε2_from_800_to_2500_nm": 21}, "structure": {"cell": {"a": 8.371, "c": 4.789}, "sites": [["K", "1a", 0, 0, 0], ["Na", "3j", 0.5337, 0.4663, 0], ["Na", "3k", 0.197, 0.803, 0.5], ["Au", "1c", "1/3", "2/3", 0], ["Au", "3k", 0.781, 0.219, 0.5]], "relaxed_in": "r²SCAN", "starting_structure": "a calculated one from the Alexandria database"}, "ground_state": {"method": "r²SCAN", "program": "dft", "energy_above_hull_meV_per_atom": 35, "magnetic_order": "none"}, "notes_on_the_results": {"notes": ["The free electrons' plasma energy is 3.13 eV (3.2 across c and 3.0 along c). The mean ε₁ first rises through zero at 2.04 eV, but with an ε₂ of 4.9 that is too damped to count as a plasmon. With such a loss a zero counts only if its width is under a fifth of its energy, and this one's width is 0.65 eV. The lowest zero that is sharp, or has little loss, is the plasmon at 7.38 eV. By axis, the lowest plasmons are: 7.39 eV (a zero at 2.02 eV is too damped) across c and 7.37 eV (a zero at 2.09 eV is too damped) along c.", "Up to 8 eV, the mean ε₂ of the transitions between bands has local peaks of 55 at 0.4 eV, 7.9 at 2.3 eV and 4.0 at 4.2 eV. It is already over 1 at 0.3 eV, the lowest energy that is looked at, so no onset is given. A clear window, in which it stays under 1 just above the plasmon, is looked for only where the plasmon lies under 5 eV.", "At 633 nm, by axis, ε is −1.2 + 5.5i across c and −2.2 + 2.1i along c. Depending on the polarisation, it reflects 38% across c and 52% along c, a contrast of 14 points.", "Between 0.5 and 5 eV, a small sphere of it in water absorbs with its most prominent peak at 1.90 eV, where its cross-section for each volume is 54 μm² per μm³ and ε is −3.3 + 2.2i for the polarisation that absorbs most. By 5 eV that cross-section has risen further, to 93. The sphere's plasmon needs ε₁ near −3.5 and a small ε₂.", "From 3.44 eV to 5.98 eV, ε₁ is negative for one polarisation and positive for another, and that is the widest of several such stretches. But to count as hyperbolic it has to be larger in size than ε₂ in both, and no such range is 0.05 eV wide. Within that stretch it comes nearest at 4.21 eV, where ε is −1.1 + 4.4i across c and 0.80 + 3.1i along c."]}, "run_times": {"this_property": ["r²SCAN single point with independent-particle optics (11 atoms, 243 k-points, 151 bands, k·p interpolation between the k-points): 2.1 min on 4 vCPUs (Intel Xeon)."]}}